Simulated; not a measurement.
{"title": "SiCl₂ leaving (*Si)SiCl₃, on Si(100)-(2×1), with one H on each dimer atom (after 2 HCl)", "sort": "elimination of a divalent product", "process": "chemical etching, by neutral molecules or atoms in a vacuum, with no ions, light or solvent", "equation": "(*Si)SiCl₃ → *SiCl + SiCl₂(g)", "notation": "A star marks an atom that is bound to the rest of the solid, a dot a dangling bond, and (g) one molecule or atom in the gas.", "surface": "Si(100)-(2×1), with one H on each dimer atom. On the reacting Si atom, Cl took the place of H. The surface had already been through (*Si)₂(*SiH)SiCl + HCl(g) → (*Si)₂SiCl₂ + *SiH₂. Then came (*Si)₂SiCl₂ + HCl(g) → (*Si)SiCl₃ + *SiH. Each earlier step gave the lowest such product that a search found, whatever its barrier.", "series": [{"series": "A surface atom hands back one end group and leaves with two (the atom's end groups: Cl₃; the atom's bonds to the solid: 1; the earlier steps: 2 × HCl; the group that moves: Cl)", "what_changes": "the surface and its site", "here": "Si(100)-(2×1), with one H on each dimer atom; site 1; (*Si)SiCl₃"}, {"series": "A surface atom hands back one end group and leaves with two (the surface: Si(100)-(2×1), with one H on each dimer atom; the site: 1; the atom's end groups: X₃; the atom's bonds to the solid: 1; the earlier steps: 2 × HX; the group that moves: X)", "what_changes": "the halogen X", "here": "Cl"}], "method": {"slab": "The slab was cut from the bulk crystal, with 7 atomic layers and an H-capped back. The lowest 2 layers and their H are held. For this record DFT relaxed all but the 32 held atoms of the slab's 84 (Si₅₆H₂₅Cl₃), in a periodic cell of 10.87 by 10.87 Å at 90° (1.18 nm²) that is 25 Å high.", "dft": "Plane-wave PAW DFT, with a cutoff of 510 eV (around which the plane waves fade out), a 2×2 mesh of k-points shifted from Γ by 0.5 and 0.5 of a step, Gaussian smearing of 0.01 eV and a dipole correction. Each gas is one molecule in a box, at the same cutoff. Structures were converged on r²SCAN+rVV10's own forces, to 0.03 eV/Å unless a doubt says otherwise, by our optimiser, in which a learned potential only chooses the next point. Each energy is then a single point with a search for lower electronic states, magnetic ones included. The values in HSE06-D3(BJ), rev-vdW-DF2, RPBE and ωB97M-V are such single points on r²SCAN+rVV10's structures, and not those methods' own minima or saddles. RPBE has no dispersion term, so can put a state that dispersion binds, as it does a large adsorbed molecule, far too high.", "search": "Paths were searched with the potential PET-MAD (PET-MAD-S 1.6, learned from r²SCAN without spin), with D3(BJ) added. From 3 choices of reacting atoms it relaxed 97 poses with the bonds half made, tried to climb from 5 of them to saddles, and drove the bonds from 10 other starts, and found 15 paths, repeats included. 3 of the lowest paths were then tried in DFT. The record gives the lowest, preferring those without side reactions. Each saddle has a negative curvature in DFT, and was followed down on both sides. A lower path, or another reaction altogether, may exist. Beside those counts, a second search from 24 new starts, with another learned potential, offered DFT two further paths. The lowest product was also sought by a second search, from new starts.", "clusters": "A value “on a cluster” is the slab's in ωB97M-V, plus the named method's less ωB97M-V's on H9Cl3Si5, which is cut from each structure around the reacting atoms, with H on its 8 cut bonds. A gas is its own cluster. Those runs are the DFT code's, all-electron and scalar-relativistic, with the functionals in x2c-TZVPPall with added diffuse functions, and with no counterpoise correction. CCSD(T) is on restricted Hartree–Fock orbitals, with a frozen core and frozen natural orbitals, in x2c-TZVPPall, and MP2 adds the step to x2c-QZVPPall with diffuse functions, without extrapolating. Whatever the cluster leaves out, such as most of a molecule's binding by dispersion, stays the hybrid's. As a test of the cut, the change from r²SCAN+rVV10 to ωB97M-V in the barrier differs by 0.06 eV between cluster and slab, or 3% of that value.", "zero_point_terms": "They are harmonic, from the vibrations of 9 atoms at and around the reacting bonds, with all the others held.", "warnings": "The optimiser's points go through the program's interface for dynamics, which can warn of a trajectory's energy whenever the search jumps to an unrelated structure. A real change of electronic state at a given structure shows against its single point, and is then listed as a doubt."}, "known_errors": ["Against seven measured activation energies of eliminations from silanes, halodisilanes and germanes in the gas, r²SCAN+rVV10 with zero-point terms was off by 0.18 eV on average (8%), and missed our mark on the changes between like reactions (0.28 eV off, or about 100% of their mean size). On those molecules ωB97M-V (7%) and CCSD(T) (5%) met our marks. Taking SiF₂, SiCl₂, GeCl₂ or GeBr₂ out of a whole dimer on a perfect (100) terrace needed about twice the energy that their measured desorption temperatures imply (2.1 eV or 93% more, for an assumed prefactor of 10¹⁴ per second), which missed our mark, so a real face probably loses them by another route.", "In a random 44 steps with a whole barrier, a harder search from another seed moved that by a mean 0.04 eV (3%), and lowered no highest saddle by over 0.05 eV, but in two it found only a barrier 0.3 or 0.5 eV (5 or 48%) higher. Of eight with a partial or stray path, it lowered one by 1.05 eV (75% of those barriers' mean). Of 11 with no barrier, it gave a saddle in one. ", "Energies are electronic ones, extrapolated to no smearing, with no zero-point, thermal or entropy terms and no spin–orbit coupling. They hold for this slab and coverage, and the slab's size wasn't varied for this case.", "A surface that earlier steps prepared may not be in its lowest form. ", "The earlier steps leave the group in a pit, where its neighbours' new atoms can press on it, and its leaving relieves that strain. "], "doubts": ["This is the flat monohydride, whereas a wafer that was last cleaned in HF is rougher and richer in H."], "reacting_bonds": {"mechanism_searched": "The reacting Si atom hands Cl to the Si atom below it, and leaves.", "site_and_mechanism": "directly", "bonds_to_form": ["Si48–Cl81"], "bonds_to_break": ["Si49–Cl81", "Si49–Si48"]}, "outcome": "Two saddles were found on the path. The step's largest rise is from the surface before the step to the products apart.", "values": [{"quantity": "barrier", "definition": "The energy of saddle 1 less that of the surface before the step. It's the path's largest rise from a minimum to a later saddle.", "eV": {"r²SCAN+rVV10": 1.7, "CCSD(T) on a cluster": 1.8, "HSE06-D3(BJ)": 1.65, "rev-vdW-DF2": 1.43, "RPBE": 1.49, "ωB97M-V": 1.62}, "agreement": "The slab's 4 methods with dispersion span 0.27 eV, or 16% of r²SCAN+rVV10's value.", "zero_point_term_to_add_eV": {"r²SCAN+rVV10": -0.05}}, {"quantity": "reverse barrier", "definition": "The energy of saddle 1 less that of the path's end. It's the largest such rise on the way back from the path's end.", "eV": {"r²SCAN+rVV10": 0.16, "CCSD(T) on a cluster": 0.28, "HSE06-D3(BJ)": 0.11, "rev-vdW-DF2": 0.2, "RPBE": 0.6, "ωB97M-V": 0.26}, "agreement": "The slab's 4 methods with dispersion span 0.15 eV, or 94% of r²SCAN+rVV10's value.", "zero_point_term_to_add_eV": {"r²SCAN+rVV10": 0.0}}, {"quantity": "largest rise", "definition": "Each method's own largest rise from one state to a later one, between the reactants and the products, among the states that it calculated. In r²SCAN+rVV10 it's from the surface before the step to the products apart.", "eV": {"r²SCAN+rVV10": 1.93, "CCSD(T) on a cluster": 1.89, "HSE06-D3(BJ)": 2.07, "rev-vdW-DF2": 1.6, "RPBE": 1.49, "ωB97M-V": 1.76}, "agreement": "The slab's 4 methods with dispersion span 0.47 eV, or 24% of r²SCAN+rVV10's value.", "zero_point_term_to_add_eV": {"r²SCAN+rVV10": -0.07}}, {"quantity": "reaction energy", "definition": "The energy of the products apart less that of the surface before the step. It's negative where the step releases energy. The surface after is the lowest of 2 relaxed forms.", "eV": {"r²SCAN+rVV10": 1.93, "CCSD(T) on a cluster": 1.89, "HSE06-D3(BJ)": 2.07, "rev-vdW-DF2": 1.6, "RPBE": 0.73, "ωB97M-V": 1.76}, "agreement": "The slab's 4 methods with dispersion agree on the sign, and span 0.47 eV, or 24% of r²SCAN+rVV10's value. RPBE, without dispersion, has the same sign as r²SCAN+rVV10.", "zero_point_term_to_add_eV": {"r²SCAN+rVV10": -0.07}}, {"quantity": "reaction energy before anything leaves", "definition": "The energy of the path's end less that of the surface before the step.", "eV": {"r²SCAN+rVV10": 1.54, "CCSD(T) on a cluster": 1.52, "HSE06-D3(BJ)": 1.55, "rev-vdW-DF2": 1.23, "RPBE": 0.89, "ωB97M-V": 1.36}, "agreement": "The slab's 4 methods with dispersion agree on the sign, and span 0.32 eV, or 21% of r²SCAN+rVV10's value. RPBE, without dispersion, has the same sign as r²SCAN+rVV10.", "zero_point_term_to_add_eV": {"r²SCAN+rVV10": -0.05}}, {"quantity": "desorption energy of what leaves", "definition": "The energy of the products apart less that of the path's end. It includes the surface's relaxation afterwards, and no barrier to it was searched for.", "eV": {"r²SCAN+rVV10": 0.39, "CCSD(T) on a cluster": 0.37, "HSE06-D3(BJ)": 0.52, "rev-vdW-DF2": 0.37, "RPBE": -0.16, "ωB97M-V": 0.41}, "agreement": "The slab's 4 methods with dispersion agree on the sign, and span 0.15 eV, or 38% of r²SCAN+rVV10's value. RPBE, without dispersion, has the opposite sign to r²SCAN+rVV10.", "zero_point_term_to_add_eV": {"r²SCAN+rVV10": -0.02}}], "rate_constants": {"about": "log₁₀ of rates in s⁻¹ over one saddle at one site, by harmonic transition-state theory. Each takes its method's energies, and r²SCAN+rVV10's quantum vibrations of the atoms that the zero-point terms cover, with those under 50 cm⁻¹ raised to that. The spread is that of the methods with dispersion. It isn't the whole error, since tunnelling, other paths, anharmonic motion and the other atoms' entropy are left out. None is given where a barrier is too low for the theory, or from a molecule that the method binds by under 3kT. They haven't been checked against measurements, and aren't rates of growth or etching.", "tables": [{"of": "From the surface before the step over saddle 1. The products lie above this saddle, so the whole step can be far slower.", "rates": [{"celsius": 25, "log10_per_second": {"r²SCAN+rVV10": -15.0, "CCSD(T) on a cluster": -16.5, "HSE06-D3(BJ)": -14.1, "rev-vdW-DF2": -10.4, "RPBE": -11.4, "ωB97M-V": -13.5}, "spread_in_decades": 6.1}, {"celsius": 250, "log10_per_second": {"r²SCAN+rVV10": -2.7, "CCSD(T) on a cluster": -3.6, "HSE06-D3(BJ)": -2.2, "rev-vdW-DF2": -0.1, "RPBE": -0.6, "ωB97M-V": -1.9}, "spread_in_decades": 3.5}, {"celsius": 600, "log10_per_second": {"r²SCAN+rVV10": 3.8, "CCSD(T) on a cluster": 3.3, "HSE06-D3(BJ)": 4.1, "rev-vdW-DF2": 5.4, "RPBE": 5.1, "ωB97M-V": 4.3}, "spread_in_decades": 2.1}]}, {"of": "Backwards from the path's end over saddle 1.", "rates": [{"celsius": 25, "log10_per_second": {"r²SCAN+rVV10": 9.2, "CCSD(T) on a cluster": 7.3, "HSE06-D3(BJ)": 10.2, "rev-vdW-DF2": 8.5, "RPBE": null, "ωB97M-V": 7.6}, "spread_in_decades": 2.9}, {"celsius": 250, "log10_per_second": {"r²SCAN+rVV10": 10.4, "CCSD(T) on a cluster": 9.3, "HSE06-D3(BJ)": 10.9, "rev-vdW-DF2": 10.0, "RPBE": null, "ωB97M-V": 9.4}, "spread_in_decades": 1.6}, {"celsius": 600, "log10_per_second": {"r²SCAN+rVV10": 11.0, "CCSD(T) on a cluster": 10.4, "HSE06-D3(BJ)": 11.3, "rev-vdW-DF2": 10.8, "RPBE": null, "ωB97M-V": 10.4}, "spread_in_decades": 0.9}]}]}, "notes": ["A separate search over sites and conformers found no product of this equation alone that lies more than 0.05 eV below this path's."], "states": {"about": "All of these are r²SCAN+rVV10's, unless a key names another method. An atom's number is its place in the cell, and a bonded neighbour is any atom within about 1.3 times the sum of the covalent radii, which at a saddle can be a mere contact. Energies count from the surface before the step, with any arriving gas far away. An imaginary wavenumber is from DFT's curvature along a direction that the optimiser's model gave, so its size is a lower limit. Stiff vibrations are the harmonic ones above 1300 cm⁻¹, of the atoms around the reacting bonds alone. Bader's charges are left out where their basins were doubtful, and on a slab with covalent bonds between like atoms, where their signs can mislead. Löwdin's are on another scale, and are too positive by the electrons that their orbitals miss, as their mean shows. A slab's gap and edges are those of the whole thin slab at its k-points, surface states and underside included, so they aren't the material's own. Those points omit Γ, so they can overstate even the slab's gap, and serve only to compare states. Where a molecule has no bound empty level, its LUMO is a state of its box. The dipole is the whole cell's, and is positive where its positive end is on top.", "in_order": [{"state": "the surface before the step", "is": "a minimum", "energy_eV": 0.0, "lengths_Å": {"Si48–Cl81": 3.69, "Si49–Cl81": 2.05, "Si49–Si48": 2.39}, "stiff_vibrations_per_cm": [2200], "bonded_neighbours_Å": {"Si48": "Si56 2.37, Si49 2.39, Si33 2.39, Si36 2.40", "Si49": "Cl81 2.05, Cl80 2.06, Cl83 2.06, Si48 2.39", "Cl81": "Si49 2.05"}, "loewdin_charges_e": {"Si48": -0.01, "Si49": 0.88, "Cl81": -0.21, "mean of all atoms": 0.04}, "gap_eV": {"r²SCAN+rVV10": 1.8, "HSE06-D3(BJ)": 2.24}, "band_edges_from_the_vacuum_eV": {"r²SCAN+rVV10": {"highest_filled": -5.53, "lowest_empty": -3.72}, "HSE06-D3(BJ)": {"highest_filled": -5.79, "lowest_empty": -3.55}}, "dipole_e_Å": -0.14}, {"state": "the path's start", "is": "a minimum", "energy_eV": 0.0, "lengths_Å": {"Si48–Cl81": 3.48, "Si49–Cl81": 2.06, "Si49–Si48": 2.39}}, {"state": "saddle 1", "is": "a saddle", "energy_eV": 1.7, "lengths_Å": {"Si48–Cl81": 2.31, "Si49–Cl81": 2.45, "Si49–Si48": 2.97}, "angles_deg": {"Si49–Cl81–Si48": 77, "Si49–Si48–Cl81": 53}, "imaginary_wavenumber_per_cm": 86, "stiff_vibrations_per_cm": [2200], "bonded_neighbours_Å": {"Si48": "Cl81 2.31, Si56 2.34, Si33 2.39, Si36 2.41", "Si49": "Cl83 2.09, Cl80 2.10, Cl81 2.45", "Cl81": "Si48 2.31, Si49 2.45"}, "loewdin_charges_e": {"Si48": 0.28, "Si49": 0.54, "Cl81": -0.16, "mean of all atoms": 0.04}, "gap_eV": {"r²SCAN+rVV10": 1.7, "HSE06-D3(BJ)": 2.16}, "dipole_e_Å": -0.28}, {"state": "intermediate 1", "is": "a minimum", "energy_eV": 1.68, "lengths_Å": {"Si48–Cl81": 2.2, "Si49–Cl81": 2.66, "Si49–Si48": 3.34}}, {"state": "saddle 2", "is": "a saddle", "energy_eV": 1.69, "lengths_Å": {"Si48–Cl81": 2.22, "Si49–Cl81": 2.58, "Si49–Si48": 3.32}, "angles_deg": {"Si49–Cl81–Si48": 87, "Si49–Si48–Cl81": 51}, "imaginary_wavenumber_per_cm": 23, "stiff_vibrations_per_cm": [2195], "bonded_neighbours_Å": {"Si48": "Cl81 2.22, Si56 2.34, Si33 2.36, Si36 2.41", "Si49": "Cl83 2.09, Cl80 2.11, Cl81 2.58", "Cl81": "Si48 2.22, Si49 2.58"}, "loewdin_charges_e": {"Si48": 0.3, "Si49": 0.5, "Cl81": -0.15, "mean of all atoms": 0.04}, "gap_eV": {"r²SCAN+rVV10": 1.8, "HSE06-D3(BJ)": 2.25}, "dipole_e_Å": -0.31}, {"state": "the path's end", "is": "a minimum", "energy_eV": 1.54, "lengths_Å": {"Si48–Cl81": 2.16, "Si49–Cl81": 2.78, "Si49–Si48": 4.17}, "stiff_vibrations_per_cm": [2175], "bonded_neighbours_Å": {"Si48": "Cl81 2.16, Si56 2.34, Si33 2.36, Si36 2.40", "Si49": "Cl83 2.10, Cl80 2.11", "Cl81": "Si48 2.16"}, "loewdin_charges_e": {"Si48": 0.32, "Si49": 0.51, "Cl81": -0.16, "mean of all atoms": 0.04}, "gap_eV": {"r²SCAN+rVV10": 1.84, "HSE06-D3(BJ)": 2.29}, "dipole_e_Å": -0.39}, {"state": "the surface after the step", "is": "a minimum", "lengths_Å": {"Si48–Cl81": 2.11}, "stiff_vibrations_per_cm": [2176], "bonded_neighbours_Å": {"Si48": "Cl81 2.11, Si56 2.34, Si33 2.37, Si36 2.40", "Cl81": "Si48 2.11"}, "loewdin_charges_e": {"Si48": 0.34, "Cl81": -0.24, "mean of all atoms": 0.04}, "gap_eV": {"r²SCAN+rVV10": 1.86, "HSE06-D3(BJ)": 2.3}, "band_edges_from_the_vacuum_eV": {"r²SCAN+rVV10": {"highest_filled": -5.4, "lowest_empty": -3.54}, "HSE06-D3(BJ)": {"highest_filled": -5.66, "lowest_empty": -3.36}}, "dipole_e_Å": -0.05}, {"state": "the leaving gas", "is": "a molecule of SiCl₂", "bonded_neighbours_Å": {"Si49": "Cl83 2.08, Cl80 2.08"}, "loewdin_charges_e": {"Si49": 0.6, "mean of all atoms": 0.06}, "homo_lumo_gap_eV": {"r²SCAN+rVV10": 3.3, "HSE06-D3(BJ)": 4.12}}]}, "structures": {"about": "Positions in Å of the reacting groups and the atoms that hold them, with the vacuum along +z. The minima and saddles are r²SCAN+rVV10's. The slab is periodic in its plane, so two bonded atoms may be printed a cell apart.", "the path's start": "Si33 -0.05 5.43 12.53; Si36 2.76 2.82 12.41; Si48 1.28 4.00 13.90; Si49 1.58 4.97 16.07; Si56 0.41 2.05 14.94; Cl80 2.40 6.81 16.49; Cl81 -0.36 5.17 16.74; Cl83 2.47 3.65 17.38", "saddle 1": "Si33 -0.06 5.42 12.47; Si36 2.78 2.83 12.42; Si48 1.22 3.96 13.86; Si49 3.08 3.98 16.18; Si56 0.41 2.06 14.97; Cl80 4.22 5.49 17.10; Cl81 1.15 5.40 15.67; Cl83 2.40 2.97 17.88", "saddle 2": "Si33 -0.09 5.43 12.42; Si36 2.78 2.85 12.44; Si48 1.14 3.97 13.80; Si49 3.15 3.84 16.43; Si56 0.40 2.07 14.95; Cl80 4.28 5.43 17.25; Cl81 1.26 5.35 15.53; Cl83 2.27 3.10 18.18", "the path's end": "Si33 -0.08 5.43 12.42; Si36 2.77 2.83 12.39; Si48 1.16 3.94 13.78; Si49 2.39 3.96 17.76; Si56 0.41 2.07 14.95; Cl80 3.71 5.57 18.07; Cl81 1.45 5.24 15.48; Cl83 0.71 4.61 18.84"}, "run_times": ["r²SCAN+rVV10 relaxation, with the learned potential PET-MAD choosing the steps, 10 runs (80 to 84 atoms): 29 to 107 s each on 16 vCPUs (AMD EPYC, Intel Xeon).", "r²SCAN+rVV10 single point, with a search for lower electronic states, 15 runs (80 to 84 atoms): 43 to 102 s each on 16 vCPUs (AMD EPYC, Intel Xeon).", "search for the lowest product with the learned potential PET-MAD and D3(BJ), 3 runs (82 to 84 atoms): 166 to 230 s each on 16 vCPUs (AMD EPYC).", "r²SCAN+rVV10 relaxation of a molecule in the DFT code, with the learned potential PET-MAD choosing the steps, 2 runs (2 to 3 atoms): 11 to 37 s each on 8 vCPUs (AMD EPYC).", "r²SCAN+rVV10 single point of a molecule in the DFT code, with a search for lower electronic states, 2 runs (2 to 3 atoms): 14 to 44 s each on 8 vCPUs (AMD EPYC).", "relaxations with the learned potential PET-MAD and D3(BJ) (84 atoms): 174 s on 8 vCPUs (AMD EPYC).", "search for the step's paths with the learned potential PET-MAD and D3(BJ) (84 atoms): 755 s on 16 vCPUs (AMD EPYC).", "starts for a second search with the learned potential PET-MAD and D3(BJ) (84 atoms): 239 s on 8 vCPUs (AMD EPYC).", "searches for saddles and their ends with a learned potential, and not DFT (84 atoms): 21 s on one shared H100.", "single points on a second search's paths with the learned potential PET-MAD and D3(BJ) (84 atoms): 46 s on 4 vCPUs (AMD EPYC).", "r²SCAN+rVV10 search for saddles and their ends in the DFT code, with the learned potential PET-MAD choosing the steps (84 atoms): 1,241 s on 16 vCPUs (Intel Xeon).", "first guesses at the step's saddles with the learned potential PET-MAD and D3(BJ) (84 atoms): 337 s on 16 vCPUs (AMD EPYC).", "relaxations with a learned potential, and not DFT (81 atoms): 9 s on one shared H100.", "checks of the proposed structures with the learned potential PET-MAD and D3(BJ) (84 atoms): 21 s on 8 vCPUs (AMD EPYC).", "rev-vdW-DF2 single point of a molecule in the DFT code, with a search for lower electronic states (3 atoms): 21 s on 8 vCPUs (AMD EPYC).", "RPBE single point of a molecule in the DFT code, with a search for lower electronic states (3 atoms): 13 s on 8 vCPUs (AMD EPYC).", "HSE06-D3(BJ) single point of a molecule in the DFT code, with a search for lower electronic states (3 atoms): 26 s on 8 vCPUs (AMD EPYC).", "ωB97M-V single point of a molecule in the DFT code, with a search for lower electronic states (3 atoms): 49 s on 8 vCPUs (Intel Xeon).", "rev-vdW-DF2 single point, with a search for lower electronic states (84 atoms): 33 s on 16 vCPUs (AMD EPYC).", "RPBE single point, with a search for lower electronic states (84 atoms): 34 s on 16 vCPUs (Intel Xeon).", "HSE06-D3(BJ) single point, with a search for lower electronic states (84 atoms): 12 s on one H200.", "ωB97M-V single point, with a search for lower electronic states (84 atoms): 28 s on one H200.", "rev-vdW-DF2 single points on 4 structures in the DFT code, with a search for lower electronic states (84 atoms): 131 s on 16 vCPUs (AMD EPYC).", "RPBE single points on 4 structures in the DFT code, with a search for lower electronic states (84 atoms): 104 s on 16 vCPUs (AMD EPYC).", "HSE06-D3(BJ) single points on 4 structures in the DFT code, with a search for lower electronic states (84 atoms): 64 s on one H200.", "ωB97M-V single points on 4 structures in the DFT code, with a search for lower electronic states (84 atoms): 112 s on one H200.", "r²SCAN+rVV10 force constants by finite differences in the DFT code, 5 runs (81 to 84 atoms): 191 to 937 s each on 16 vCPUs (AMD EPYC, Intel Xeon).", "r²SCAN+rVV10 force constants by finite differences in the DFT code (3 atoms): 63 s on 8 vCPUs (Intel Xeon).", "single points of a molecule or a capped cluster in HSE06-D3(BJ), ωB97M-V, r²SCAN+rVV10, in a triple-zeta basis, in the DFT code, 6 runs (3 to 17 atoms): 5 to 18 s each on 8 vCPUs (AMD EPYC, Intel Xeon).", "CCSD(T) of a molecule or a capped cluster in a triple-zeta basis, with MP2 in a quadruple-zeta one, in the DFT code, 4 runs (17 atoms): 56 to 131 s each on 16 vCPUs (AMD EPYC, Intel Xeon).", "CCSD(T) of a molecule or a capped cluster in a triple-zeta basis, with MP2 in a quadruple-zeta one, in the DFT code, 2 runs (3 to 14 atoms): 7 to 58 s each on 8 vCPUs (AMD EPYC, Intel Xeon)."]}